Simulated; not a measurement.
{"formula": "K2PtO2", "space_group": "Immm", "property": "orbital make-up of the electronic states", "method": {"name": "r²SCAN, with Löwdin's projections of the states", "program": "our DFT code", "known_error": "In our tests on 61 crystals, our DFT code and VASP agreed within 0.05 eV on a centre and 1 point on a share nine times in ten, but another choice of orbitals often changes a share by 10 to 60% of itself, and typically moves a centre by 0.1 eV, or by 0.3 for an early metal's d and 0.7 for a metal's p."}, "notes": ["Our DFT code projects the states on free atoms' orbitals, made orthogonal by Löwdin's method, and our own script averages over energy, so counts and shares are approximate.", "A shell's centre is the mean energy of the middle 80% of its filled states, over all its element's atoms, and its marks are the means around their 10% and 90% points. Its count includes its share of the bonds, so a formally empty shell has one too.", "What a shell has below the lowest energy that is counted, as in the 2s bands of N, O and F, is left out, so its count can be short.", "Energies are from the valence-band top, and states are counted down to −12 eV, or −17 for K 3p. A shell may have gaps between its marks, so its centre is a mean and needn't be a level. Weight in a distant band can pull a mark far out, and the centre too.", "The shares of the highest filled and the lowest empty state are means over any states that are degenerate with them. Those within 0.3 eV can differ, since a flatter band nearby can outweigh that state.", "The rest of the states lies in shells that aren't named, such as most elements' outer s, or in no orbital, as between the atoms. Most metals' empty p shells aren't projected on, so their neighbours' counts and shares take in part of that weight.", "These states are calculated without spin–orbit coupling, which would split Pt 5d.", "The remaining notes are on the crystal's structure and ground state.", "In our tests on compounds of Rh, Ir, Pd, Pt or Au with oxygen or a halogen, the gap in r²SCAN was typically 30 to 50% narrower than HSE06's, which may itself be too wide."], "values": {"filled_shells": {"K 3p": {"electrons_per_atom": 5.9, "centre_eV": -14.38, "lower_mark_eV": -14.8, "upper_mark_eV": -14.0}, "Pt 5d": {"electrons_per_atom": 8.4, "centre_eV": -2.71, "lower_mark_eV": -5.8, "upper_mark_eV": -0.6}, "O 2p": {"electrons_per_atom": 5.1, "centre_eV": -3.71, "lower_mark_eV": -6.1, "upper_mark_eV": -0.8}}, "shares_within_0.3_eV_of_the_valence_band_top_percent": {"Pt 5d": 49, "O 2p": 48, "the rest": 3}, "shares_within_0.3_eV_of_the_conduction_band_bottom_percent": {"Pt 5d": 53, "O 2p": 32, "the rest": 15}, "shares_of_the_highest_filled_state_percent": {"O 2p": 52, "Pt 5d": 46, "the rest": 2}, "shares_of_the_lowest_empty_state_percent": {"Pt 5d": 55, "O 2p": 28, "the rest": 17}}, "structure": {"cell": {"a": 3.19, "b": 5.989, "c": 8.588}, "sites": [["K", "4i", 0, 0, 0.3252], ["Pt", "2b", 0, 0.5, 0.5], ["O", "4g", 0, 0.2182, 0]], "relaxed_in": "r²SCAN", "starting_structure": "a calculated one from the Alexandria database"}, "ground_state": {"method": "r²SCAN", "program": "our DFT code", "energy_above_hull_meV_per_atom": 0, "magnetic_order": "none"}, "notes_on_the_results": {"notes": ["The highest energy at which K 3p holds most of the states is −13.85 eV, and the next band begins 7.20 eV above that.", "The remaining notes are on the crystal's structure and ground state.", "An estimate puts this formula's other structure higher. It rests on a stored DFT result in our DFT code's r²SCAN+rVV10, shifted by a fit to the scale of our DFT code's r²SCAN. Only the shift depends on a structure that a learned potential relaxed."]}, "run_times": {"this_property": ["Our DFT code, r²SCAN single point with density of states (5 atoms, 9×9×9 k-mesh, 20×20×20 k-mesh for the density of states): 23 s on 16 vCPUs (Intel Xeon)."]}}